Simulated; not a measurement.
{"formula": "PbS", "space_group": "Fm-3m", "property": "the optical frequencies, with the atoms that move in each", "method": {"name": "lattice dynamics at Γ, starting from the crystal as relaxed in LAK", "program": "VASP 6.6.1", "run_in": "LAK", "as_run": ["VASP calculated the vibrations at Γ from displacements in LAK, for the relaxed crystal."], "by_quantity": ["highest phonon at Γ without LO–TO splitting: LAK; negative for an imaginary frequency, so the structure is unstable in this method"], "in_general": "The harmonic frequencies at the zone centre of the primitive cell are calculated in the ground state's own method and magnetic order, for a metal or an insulator. They leave out the longitudinal shift, anharmonicity and the rest of the zone, so they can't show that a crystal is stable. Against 15 or more crystals' measurements, r²SCAN's and HSE06's highest frequency was typically 2 or 3% off, more if soft. Our DFT code gives the force constants, or VASP the forces on displaced atoms, from which our own scripts take them. The scripts impose the crystal's symmetry and the acoustic sum rule, and find the modes.", "caveats": ["An imaginary frequency means that in LAK the crystal would distort along that vibration."]}, "notes": ["VASP calculated the vibrations at Γ from displacements in LAK, for the relaxed crystal."], "caution": "Some of these results are doubtful; see the notes after them.", "values": {"lowest_optical_vibration_at_Γ_in_cm⁻¹": -60, "highest_vibration_at_Γ_without_the_longitudinal_shift_in_cm⁻¹": -60}, "structure": {"cell": {"a": 6.105}, "sites": [["Pb", "4a", 0, 0, 0], ["S", "4b", 0.5, 0.5, 0.5]], "relaxed_in": "LAK", "starting_structure": "a measured one from the Crystallography Open Database"}, "notes_on_the_results": {"notes": ["Optical vibrations at Γ in cm⁻¹: 60i (×3). Its kinetic energy is 87% S and 13% Pb. In a polar crystal these are the transverse frequencies.", "An imaginary frequency means that in LAK the crystal would distort along that vibration. Moving the atoms along the vibration at 60i cm⁻¹ would lower the space group to I4mm, R3m or Imm2, or further, depending on how its components are combined.", "With an imaginary vibration, no element's frequency in step with its copies is given, nor the root mean square of all."]}, "run_times": {"this_calculation": ["VASP, LAK forces in one displaced cell for Γ phonons, 2 runs (2 atoms, 7×7×7 k-mesh): 48 to 67 s each on 16 vCPUs (AMD EPYC)."]}}